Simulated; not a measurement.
{"formula": "Ba5AsI5", "space_group": "C2/m", "property": "band gap", "method": {"name": "HSE06, without phonons or spin–orbit coupling, but for the values that name the coupling", "program": "dft", "known_error": "In our tests HSE06 closed several narrow gaps, of up to 0.3 eV, and an optical one of 0.75 eV. A zero can also be false where the real crystal has a lower symmetry."}, "notes": ["The calculation keeps the crystal's symmetry, so it could miss a gap that needs orbitals or charges to order, or atoms to pair."], "structure": {"cell": {"a": 15.266, "b": 6.86, "c": 9.778, "beta": 109.06}, "sites": [["Ba", "2a", 0, 0, 0], ["Ba", "4i", 0.3411, 0, 0.1486], ["Ba", "4i", 0.3468, 0, 0.6906], ["As", "2b", 0, 0.5, 0], ["I", "2d", 0, 0.5, 0.5], ["I", "4i", 0.1577, 0, 0.8121], ["I", "4i", 0.172, 0, 0.3415]], "relaxed_in": "r²SCAN+rVV10", "starting_structure": "a calculated one from the Alexandria database"}, "values": {"band_gap_eV": 0.0, "band_gap_with_spin_orbit_eV": 0.0}, "ground_state": {"method": "r²SCAN+rVV10", "program": "dft", "energy_above_hull_meV_per_atom": 29, "band_gap_eV": 0.0, "band_gap_with_spin_orbit_eV": 0.0, "magnetic_order": "none"}, "notes_on_the_results": {"notes": ["When HSE06 is made self-consistent with spin–orbit coupling, there is still no gap."]}, "run_times": {"this_property": ["HSE06 single point with band energies (11 atoms, 36 k-points, bands at 8 k-points): 31 s on 32 vCPUs (Intel Xeon).", "r²SCAN+SOC single point with band energies (11 atoms, 60 k-points, with a search for the band edges over many further k-points): 2.3 min on 16 vCPUs (Intel Xeon).", "HSE06+SOC single point with band energies (11 atoms, 36 k-points, bands at 2 k-points): 5.7 min on 32 vCPUs (Intel Xeon).", "r²SCAN single point (11 atoms, 30 k-points): 9 s on 4 vCPUs (Intel Xeon).", "r²SCAN single point (11 atoms, 200 k-points): 22 s on 16 vCPUs (Intel Xeon).", "r²SCAN single point with band energies (11 atoms, 108 k-points, bands at 139 k-points): 33 s on 16 vCPUs (Intel Xeon).", "Together these used 4.2 vCPU-hours."]}}